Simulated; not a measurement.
{"formula": "Nb3NiAl3Ge2", "space_group": "P-62m", "property": "electric field gradients and quadrupole couplings", "method": {"name": "r²SCAN", "program": "our DFT code", "known_error": "In our tests on 74 crystals, 83 quadrupole couplings of various elements lay typically 10% from the measured ones, and within 25% four times in five, though small ones can be far off."}, "notes": ["The gradients are for atoms at rest. Vzz is the tensor's principal value of largest size. A coupling is the size of eQVzz/h, for the isotope's tabulated quadrupole moment Q (Stone, IAEA, INDC(NDS)-0833, 2021).", "The gradient at Ni is less sure than the known error says. In our repeats of gradients over 0.3 × 10²¹ V/m² that passed our other checks, our DFT code's and VASP's sizes differed by over a quarter at 17 of 48 sites of Ni and 12 of 44 of Ir, against 4% of all others."], "caution": "Some of these results are doubtful; see the notes after them.", "values": {"sites": {"Nb": {"Vzz_1e21_V_per_m2": -0.9, "asymmetry": 0.27, "isotope": "93Nb", "quadrupole_coupling_size_MHz": 7.0, "highest_NQR_line_MHz": 1.16}, "Ni": {"Vzz_1e21_V_per_m2": -0.39, "asymmetry": 0.0, "isotope": "61Ni", "quadrupole_coupling_size_MHz": 1.53, "highest_NQR_line_MHz": 0.767}, "Al": {"Vzz_1e21_V_per_m2": -1.42, "asymmetry": 0.3, "Vzz_axis": "along c", "isotope": "27Al", "quadrupole_coupling_size_MHz": 5.03, "highest_NQR_line_MHz": 1.48}, "Ge": {"Vzz_1e21_V_per_m2": -4.09, "asymmetry": 0.0, "isotope": "73Ge", "quadrupole_coupling_size_MHz": 19.4, "highest_NQR_line_MHz": 3.23}}}, "structure": {"cell": {"a": 6.645, "c": 3.569}, "sites": [["Nb", "3f", 0.4002, 0, 0], ["Ni", "1a", 0, 0, 0], ["Al", "3g", 0.7565, 0, 0.5], ["Ge", "2d", "1/3", "2/3", 0.5]], "relaxed_in": "r²SCAN", "starting_structure": "a calculated one from the Alexandria database"}, "ground_state": {"method": "r²SCAN", "program": "our DFT code", "energy_above_hull_meV_per_atom": 86, "magnetic_order": "none"}, "notes_on_the_results": {"notes": ["By Löwdin's projections, Al's p orbital along the axis of Vzz holds 0.85 electrons, and the two across it 0.72 each on average. These counts move charge from anions to cations, so they compare only between sites with like neighbours, and to about 0.03 electron. In our tests an imbalance of under 0.2 electron followed the gradient poorly.", "At Nb, Ni and Ge, a coarser mesh of k-points may change the gradient by up to a quarter, or by 0.04 × 10²¹ V/m² where it is small."]}, "run_times": {"this_property": ["Our DFT code, r²SCAN single point with electric field gradients (9 atoms, 3,381 k-points): 24 s on 16 vCPUs (Intel Xeon).", "Our DFT code, r²SCAN single point with electric field gradients (9 atoms, 1,800 k-points): 50 s on 4 vCPUs (Intel Xeon).", "Our DFT code, r²SCAN single point (9 atoms, 896 k-points): 38 s on 4 vCPUs (Intel Xeon).", "Together these used 12 vCPU-minutes."]}}